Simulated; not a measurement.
{"formula": "Sr2Mg5Zn5", "space_group": "Pmmm", "property": "relaxed structure and formation energy", "method": {"name": "r²SCAN", "program": "dft", "known_error": "On alloys and other crystals with few anions or none in our tests, it missed measured formation enthalpies by 0.05 eV per atom and volumes by 1.5% on average. Its competing phases and elements may have used any of our builds. Put on one zero, their energies agreed within 0.13 meV per atom in nine of ten, but about one magnetic run in fifty ended in another state."}, "notes": ["A learned potential took the relaxation's first steps, and DFT finished it. No distortion of lower symmetry was looked for, except any that an order of spins or orbitals brings, so the crystal may be unstable against one.", "The hull is built from a list of measured and predicted phases of these elements, in the same method. Most of those were relaxed by a learned potential and then loosely by DFT, which in a few left the potential's cell as it was.", "The states at the Fermi level are averaged over about 0.1 eV.", "A label such as Sr1 counts that element's sites, in the structure's order.", "The formation energy is relative to fcc Sr (ferromagnetic in r²SCAN, unlike the real metal; the moments lower that metal by about 8 meV per Sr atom), hcp Mg and hcp Zn.", "Our list of phases has no other structure of this formula, so none was compared."], "values": {"formation_energy_eV_per_atom": -0.134, "energy_above_hull_meV_per_atom": 38, "cohesive_energy_eV_per_atom": 1.76, "band_gap_eV": 0.0, "states_at_fermi_level_per_eV_per_atom": 0.44, "unenhanced_sommerfeld_coefficient_mJ_per_K2_per_mol_of_atoms": 1.03, "density_g_per_cm3": 3.89, "volume_Å3_per_atom": 22.17, "magnetic_order": "none", "dimensions_of_bonding": 3, "is_polar": false, "nearest_neighbours_Å": {"Mg–Zn": 2.78, "Mg–Mg": 2.94, "Sr–Mg": 3.24}, "neighbours": {"Sr1": "6 Mg (2 at 3.24 and 4 at 3.33 Å) and 12 Zn (8 at 3.65 and 4 at 3.66 Å)", "Sr2": "10 Mg (2 at 3.41, 4 at 3.42 and 4 at 3.66 Å) and 8 Zn at 3.76 Å", "Mg1": "4 Mg at 2.94 Å, 4 Zn at 3.02 Å and 4 Sr at 3.66 Å [distorted icosahedron]", "Mg2": "4 Zn at 2.81 Å, 4 Mg (2 at 2.94 and 2 at 3.26 Å) and 3 Sr (1 at 3.24 and 2 at 3.42 Å)", "Mg3": "6 Zn (4 at 2.78 and 2 at 2.83 Å), 3 Mg (2 at 3.26 and 1 at 3.38 Å) and 3 Sr (2 at 3.33 and 1 at 3.41 Å)", "Zn1": "4 Mg at 2.83 Å, 4 Zn at 2.84 Å and 4 Sr at 3.66 Å [icosahedron]", "Zn2": "5 Mg (2 at 2.78, 2 at 2.81 and 1 at 3.02 Å), 3 Zn (1 at 2.83, 1 at 2.84 and 1 at 2.91 Å) and 4 Sr (2 at 3.65 and 2 at 3.76 Å) [icosahedron]"}, "lowest_mixture_of_other_formulas": [{"formula": "SrMgZn5", "space_group": "Pnma", "share_of_atoms": 0.402, "formation_energy_eV_per_atom": -0.232, "structure_is_by_analogy": true}, {"formula": "SrMg2Zn", "space_group": "Cmcm", "share_of_atoms": 0.356, "formation_energy_eV_per_atom": -0.156, "structure_is_from": "Alexandria"}, {"formula": "SrMg9Zn2", "space_group": "I4_1/amd", "share_of_atoms": 0.241, "formation_energy_eV_per_atom": -0.096, "structure_is_from": "Alexandria"}], "energy_above_that_mixture_meV_per_atom": 38}, "structure": {"cell": {"a": 4.542, "b": 5.74, "c": 10.205}, "sites": [["Sr", "1a", 0, 0, 0], ["Sr", "1g", 0, 0.5, 0.5], ["Mg", "1d", 0.5, 0, 0.5], ["Mg", "2q", 0, 0, 0.3178], ["Mg", "2r", 0, 0.5, 0.1656], ["Zn", "1f", 0.5, 0.5, 0], ["Zn", "4v", 0.5, 0.2534, 0.241]], "relaxed_in": "r²SCAN", "before_relaxation": {"source": "a calculated one from the Alexandria database", "space_group": "Pmmm", "cell": {"a": 4.585, "b": 5.785, "c": 10.311}, "sites": [["Sr", "1a", 0, 0, 0], ["Sr", "1g", 0, 0.5, 0.5], ["Mg", "1d", 0.5, 0, 0.5], ["Mg", "2q", 0, 0, 0.3184], ["Mg", "2r", 0, 0.5, 0.1654], ["Zn", "1f", 0.5, 0.5, 0], ["Zn", "4v", 0.5, 0.2557, 0.2441]]}}, "notes_on_the_results": {"notes": ["No lower state came from starting with parallel spins."]}, "run_times": {"relaxation_and_ground_state": ["The learned potential PET-MAD, first guess at the structure, which DFT may not use (12 atoms): 10 s on 4 vCPUs (AMD EPYC).", "r²SCAN single point, 4 runs (12 atoms): from 13 s (120 k-points, light settings) to 23 s (120 k-points, spin-polarised, light settings) on 4 vCPUs (AMD EPYC), summing to 70 s.", "r²SCAN single point (12 atoms, 336 k-points): 8 s on 16 vCPUs (AMD EPYC).", "r²SCAN relaxation, 2 runs (12 atoms, 4 steps): 11 s (150 k-points) and 16 s (336 k-points) on 16 vCPUs (AMD EPYC).", "r²SCAN single point with band energies (12 atoms, 168 k-points, bands at 174 k-points): 12 s on 16 vCPUs (AMD EPYC).", "Together these used 18 vCPU-minutes."]}}